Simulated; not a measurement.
{"formula": "MgSn2O5", "space_group": "Cmcm", "property": "Seebeck coefficient against doping and temperature", "of": {"carriers": "electrons"}, "method": {"name": "Boltzmann equation at a constant relaxation time, on HSE06's bands with spin–orbit coupling, as our own script fitted them to its levels and r²SCAN's", "program": "The DFT code and BoltzTraP2 26.3.1", "known_error": "In our only tests with gaps over 1 eV in r²SCAN, on three oxides and TiCoSb, whose gaps reach 2.2 eV, it fell short of all 14 measured coefficients, typically by a third."}, "notes": ["BoltzTraP2 interpolated the bands from 360 k-points that symmetry leaves distinct, and misses further points near the edges by about 2 meV.", "Each mass is that of one parabolic band with as many electrons and the same conductivity or Seebeck coefficient.", "The values without an axis are for grains of all orientations side by side.", "While one sign of carrier conducts, the coefficient depends on how the relaxation time changes with energy, and not on its length. The second set of values has scattering in proportion to the density of states, which in doped crystals missed measurements by more, nearly always falling short, and sometimes had the wrong sign.", "The highest power factor is sought among the dopings of 10¹⁷ to 10²¹ per cm³ that give the coefficient the carriers' own sign, and leave the Fermi level within 0.5 eV of the gap.", "Doping only moves the Fermi level in the static crystal's bands, which is crude at 10²¹ per cm³. Phonon drag and polarons are left out, and whether the crystal can be so doped or so heated isn't calculated.", "The remaining notes are on the crystal's structure and ground state.", "The gap in r²SCAN is typically 20 to 30% too narrow, by our tests."], "caution": "Some of these results are doubtful; see the notes after them.", "values": {"net_doping_per_cm3": [1e+18, 1e+19, 1e+20, 1e+21], "seebeck_coefficient_microvolt_per_K": {"300 K": [-340, -157, -43, null], "600 K": [-430, -238, -83, null], "900 K": [-484, -289, -119, null]}, "seebeck_coefficient_with_scattering_by_density_of_states_microvolt_per_K": {"300 K": [-292, -119, -24, null], "600 K": [-381, -192, -51, null], "900 K": [-433, -239, -78, null]}, "seebeck_coefficient_by_axis_microvolt_per_K": {"a": {"300 K": [-341, -158, -44, null], "600 K": [-431, -238, -84, null], "900 K": [-485, -290, -119, null]}, "b": {"300 K": [-340, -157, -43, null], "600 K": [-430, -237, -83, null], "900 K": [-483, -288, -118, null]}, "c": {"300 K": [-340, -157, -42, null], "600 K": [-430, -237, -82, null], "900 K": [-483, -288, -119, null]}}, "conductivity_over_relaxation_time_1e18_per_ohm_m_s": {"300 K": [0.091, 0.9, 8.3, null], "600 K": [0.089, 0.88, 8.2, null], "900 K": [0.086, 0.85, 8.1, null]}, "conductivity_over_relaxation_time_by_axis_1e18_per_ohm_m_s": {"a": {"300 K": [0.094, 0.93, 8.7, null], "600 K": [0.092, 0.91, 8.6, null], "900 K": [0.089, 0.89, 8.4, null]}, "b": {"300 K": [0.086, 0.85, 7.8, null], "600 K": [0.083, 0.83, 7.7, null], "900 K": [0.081, 0.8, 7.5, null]}, "c": {"300 K": [0.094, 0.93, 8.5, null], "600 K": [0.091, 0.9, 8.4, null], "900 K": [0.088, 0.87, 8.2, null]}}, "fermi_level_above_the_conduction_band_bottom_eV": {"300 K": [-0.04, 0.04, 0.25, null], "600 K": [-0.13, 0.0, 0.23, null], "900 K": [-0.24, -0.05, 0.22, null]}, "conductivity_mass_in_electron_masses": {"300 K": [0.31, 0.31, 0.34, null], "600 K": [0.32, 0.32, 0.34, null], "900 K": [0.33, 0.33, 0.35, null]}, "seebeck_mass_in_electron_masses": {"300 K": [0.3, 0.3, 0.31, null], "600 K": [0.31, 0.31, 0.31, null], "900 K": [0.31, 0.31, 0.32, null]}, "highest_power_factor_over_relaxation_time_1e10_W_per_m_K2_s": {"300 K": 2.3, "600 K": 6.3, "900 K": 11}, "doping_at_that_power_factor_per_cm3": {"300 K": 2e+19, "600 K": 4e+19, "900 K": 8e+19}, "seebeck_coefficient_at_that_power_factor_microvolt_per_K": {"300 K": -129, "600 K": -136, "900 K": -133}, "gap_of_these_bands_eV": 3.6}, "structure": {"cell": {"a": 3.941, "b": 10.319, "c": 10.214}, "sites": [["Mg", "4c", 0, 0.1877, 0.25], ["Sn", "8f", 0, 0.1356, 0.5666], ["O", "4c", 0, 0.7745, 0.25], ["O", "8f", 0, 0.0516, 0.1151], ["O", "8f", 0, 0.3059, 0.0642]], "relaxed_in": "r²SCAN", "starting_structure": "a calculated one from the Materials Project"}, "ground_state": {"method": "r²SCAN", "program": "dft", "energy_above_hull_meV_per_atom": 57, "magnetic_order": "none"}, "notes_on_the_results": {"notes": ["The bands are r²SCAN's, corrected by a fit to HSE06's own levels at 53 k-points. Near the edges the fit misses a point that is left out of it by about 12 meV, on average.", "The bands have a gap of 3.60 eV, against a gap of 2.63 eV in r²SCAN with spin–orbit coupling.", "Within 0.3 eV of their bottom, the conduction bands have minima at Γ (one valley). Near the valence band's top the fit misses one of HSE06's own levels by 45 meV.", "A null Seebeck coefficient at one doping is where the Fermi level would lie over 0.5 eV beyond the gap, which wasn't calculated."]}, "run_times": {"this_property": ["r²SCAN+SOC single point with band energies, 7 runs (16 atoms, 48 k-points): from 11 s (bands at 11 k-points) to 37 s (bands at 97 k-points) on 16 vCPUs (AMD EPYC), summing to 2.6 min.", "Gaussian-process model of a hybrid's correction to the bands, 4 runs: 2 to 4 s each on 4 vCPUs (AMD EPYC), summing to 11 s.", "HSE06+SOC single point with band energies, 3 runs (16 atoms, 24 k-points, light settings): from 76 s (bands at 12 k-points) to 1.8 min (bands at 18 k-points) on 16 vCPUs (AMD EPYC), summing to 4.7 min.", "BoltzTraP2, band interpolation and Boltzmann transport (16 atoms, 14 bands, 360 irreducible k-points): 5 s on 4 vCPUs (AMD EPYC).", "BoltzTraP2, band interpolation and search for valleys (16 atoms, 14 bands, 360 irreducible k-points): 2 s on 4 vCPUs (AMD EPYC).", "Together these used 2.0 vCPU-hours."]}}